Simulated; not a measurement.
{"what": "One He atom of 15 eV hits bare W(100), along the normal, as an ion from a plasma would", "aimed_at": "point 16 of an evenly scattered sequence", "series": "Other records change one of the energy, the projectile, the angle, the aim and the surface.", "method": "Born–Oppenheimer dynamics on r²SCAN forces from plane-wave PAW DFT in VASP, at a cutoff of 400 eV, with the PAW files W_sv_GW and He_GW, one k-point off Γ, Gaussian smearing of 0.2 eV and no dipole correction. Our script moved the atoms by velocity Verlet, with a varying time step. The slab was relaxed in r²SCAN, to forces of 0.04 eV/Å, and starts at rest, with no thermal or zero-point motion. The He arrives as a neutral atom with 15 eV far from the surface, and stands for an ion that has been neutralised on its way in. The atoms at the slab's back are on weak springs, with friction and a mass of at least 16 daltons, so that they take up the shock as a deep solid would. Atoms over 3.6 Å to the side of the first contact have a weaker friction, which takes up what would have spread sideways, unless the projectile has touched them or they're off their sites. Spin-polarised states are tried as atoms come loose, but only for H and for those with two or more unpaired electrons when free, and not always for fast ones, which can be taken out from 1 Å beyond a bond's length. If a trial's state is lower, and the atom or group that gains the moment is loose, that gets the difference back as motion, having been pulled back by too high a state. Otherwise the difference is lost. Whatever comes clear of the slab is taken out of the cell, and its energy is corrected for the rest of its way by calculating it and the slab apart. The run ends 60 fs after the last atom had 1 eV or was on its way out, or at a limit of time or steps. It goes on for up to 510 fs after the hardest collision while a halogen, or a projectile heavier than He, is driven in and most of the energy is potential, since it may then rebound. If a bond has changed, an atom other than H is over 2 Å from its place, or the slab has gained or lost an atom, it's then relaxed with its back held, which is a sudden quench.", "surface": "The slab was cut from the bulk crystal, with 7 atomic layers. The lowest 2 are held at the bulk's places. The cell is narrower than the usual one, in which the electrons converged too slowly. That should matter little, since He of this energy hardly moves W. For this impact it was thickened by 1.6 Å of its crystal. The cell is W₆₄, over 80 Å², and 11.1 Å thick. Here only 8 atoms count as its back, and the rest are free. In r²SCAN its top layer relaxed into the c(2×2) zigzag, with its atoms 0.28 Å to either side of their ideal places.", "known_errors": "This is one trajectory, and no yield or mean. The first collision changes smoothly with the aim and the energy, but what leaves and what damage stays can change wholly with a shift of a few tenths of an Å, as a real surface's vibrations would bring. The surface is undamaged, where one under a plasma is soon disordered. The electrons stay in their ground state, so an ion's neutralisation energy and any heating of the electrons are left out. The usual cells' sizes and frictions were tested with the learned potential NEP89 and a ZBL repulsion, on 780 impacts of Ar at 25 to 75 eV on 13 surfaces, against cells of about 800 to 1,500 atoms, which for the amorphous ones were wider but no deeper. The projectile's fate was the same in 97%, and the energy that it kept differed by a mean 0.4% of the impact's. Where either cell lost an atom off its top, both lost as many in about 70%. The counts of broken bonds differed by 28% of their mean. In r²SCAN this method passed our check against measured scattering and trapping of noble gases on Pt and W, which doesn't test damage or sputtering. For Xe of 4 to 14 eV on Pt(111), the 89 of 96 trajectories that left at the measured angles lost a mean 47% of their energy, against 53% measured at 800 K (Rettner, Barker and Bethune, Phys. Rev. Lett. 67, 2183 (1991), read off a later replot). Their mean error was 11% of the loss, and 34% of its larger changes, of which 94% had the right sign. That met the mark that we had set beforehand. Of He atoms of 8, 15 and 25 eV on W(100), in a narrower cell of 64 atoms with the c(2×2) reconstruction, 0 of 32, 4 of 32, 9 of 32 weren't reflected, which a thin slab and a short run overstate, against 1%, 6%, 20% measured (van Gorkum and Kornelsen, Radiat. Eff. 52, 25 (1980)). That met the mark that we had set beforehand.", "depths": "Depths count down from the host's top, which is the highest atom of its own elements in the slab at rest, outside any loose molecule, and are negative above that. Bonds are judged by distance.", "first_atoms_near_the_line_of_flight_in_r²SCAN": [{"atom": "W", "depth_Å": 0.0, "off_the_line_by_Å": 0.42, "bonded_to": "9 W", "its_shortest_bond_Å": 2.49, "Bader_charge_e": -0.11}, {"atom": "W", "depth_Å": 1.5, "off_the_line_by_Å": 1.76, "bonded_to": "13 W", "its_shortest_bond_Å": 2.49, "Bader_charge_e": 0.07}, {"atom": "W", "depth_Å": 1.5, "off_the_line_by_Å": 1.98, "bonded_to": "13 W", "its_shortest_bond_Å": 2.49, "Bader_charge_e": 0.07}, {"atom": "W", "depth_Å": 3.1, "off_the_line_by_Å": 0.63, "bonded_to": "14 W", "its_shortest_bond_Å": 2.72, "Bader_charge_e": 0.02}], "outcome_in_r²SCAN": "The He is reflected, and keeps 14.07 eV (93.8% of its energy). Nothing else leaves within 91 fs. No bond is left broken or new.", "the_trajectory_in_r²SCAN": {"fs": 91, "steps": 71, "the_projectile's_greatest_depth_Å": -0.99, "its_closest_approaches_Å": {"W": 1.12}, "what_came_clear": [{"what": "He", "through": "the top", "clear_after_fs": 28, "kinetic_energy_far_away_eV": 14.07, "degrees_from_the_normal": 45, "turned_by_degrees": 135, "cost_of_the_rest_of_its_way_when_taken_out_eV": -0.01}], "greatest_kinetic_energy_of_one_of_the_slab's_atoms_eV": {"W": {"in_the_trajectory": 0.93, "from_a_head-on_collision_of_two_free_atoms": 1.25}}, "where_the_energy_is_at_the_end_eV": {"the_motion_of_all_that_left": 14.07, "the_motion_of_all_that_stayed": 0.3, "potential_energy": 0.66, "taken_up_by_friction": 0.01, "lost_by_the_total's_error": -0.05}, "some_steps": {"columns": ["fs", "the projectile's depth, Å", "its kinetic energy, eV", "its nearest atom, Å", "the slab's kinetic energy, eV", "the potential energy, eV"], "rows": [[0.5, -3.47, 14.98, "W 3.50", 0.0, 0.02], [2.9, -2.82, 14.91, "W 2.85", 0.0, 0.1], [5.3, -2.17, 14.76, "W 2.21", 0.0, 0.25], [7.8, -1.52, 13.5, "W 1.58", 0.0, 1.48], [10.5, -1.01, 1.8, "W 1.12", 0.19, 13.16], [11.9, -1.04, 6.32, "W 1.23", 0.64, 8.04], [14.7, -1.47, 12.95, "W 1.89", 0.92, 1.2], [17.3, -1.92, 13.57, "W 2.27", 0.93, 0.57], [19.8, -2.38, 13.91, "W 2.50", 0.92, 0.25], [22.3, -2.84, 14.02, "W 2.87", 0.9, 0.14], [24.8, -3.31, 14.06, "W 3.32", 0.87, 0.13], [27.3, -3.77, 14.07, "W 3.84", 0.83, 0.15], [72.6, null, null, null, 0.26, 0.71]]}}, "the_hardest_collision": {"about": "The step with the greatest force on the projectile, before anything had left. Its potential energy counts from the slab at rest and the projectile far away, and is a single point in each method on r²SCAN's structures. ", "fs": 10.5, "depth_Å": -1.01, "nearest_atom": "W", "distance_Å": 1.12, "r²SCAN_force_eV_per_Å": 60.8, "the_projectile's_kinetic_energy_eV": 1.8, "potential_energy_eV": {"r²SCAN": 13.16, "r²SCAN+rVV10": 13.12, "PBEsol": 12.77, "RPBE": 13.54}, "the_methods'_spread": "0.77 eV, which is 5% of the impact's energy"}, "starting_structure": {"about": "36 atoms at and beneath the first contact, relaxed in r²SCAN. All places are in Cartesian Å, with x and y from the aim, and z from the host's top. The line of flight crosses x = y = 0 at z = 2.00.", "cell": [[0.0, 8.942, 0.0], [-8.942, -4.471, 0.0], [0.0, 0.0, 25.1]], "atoms": ["W 0.32 -0.27 0.00", "W -1.89 1.41 0.00", "W 2.59 1.41 0.00", "W -1.88 -3.06 0.00", "W 2.59 -3.06 0.00", "W -4.15 -0.27 0.00", "W 0.33 4.20 0.00", "W 4.79 -0.27 0.00", "W 0.34 1.73 -1.50", "W -1.89 -0.59 -1.50", "W 2.58 -0.59 -1.50", "W 0.34 -2.74 -1.50", "W -1.89 3.88 -1.50", "W -4.13 1.73 -1.50", "W 2.58 3.89 -1.50", "W -4.13 -2.74 -1.50", "W 0.34 -0.53 -3.10", "W -1.89 1.67 -3.10", "W 2.58 1.68 -3.10", "W -1.89 -2.80 -3.10", "W 2.58 -2.79 -3.10", "W 0.34 3.94 -3.10", "W -4.13 -0.53 -3.10", "W 4.81 -0.53 -3.10", "W 0.34 1.69 -4.66", "W -1.89 -0.54 -4.66", "W 2.58 -0.54 -4.66", "W 0.34 -2.78 -4.66", "W -1.89 3.93 -4.66", "W -4.13 1.69 -4.66", "W 2.58 3.93 -4.66", "W -4.13 -2.78 -4.66", "W 0.35 -0.54 -6.27", "W -1.89 1.69 -6.27", "W 2.58 1.69 -6.27", "W -1.89 -2.78 -6.27"]}, "run_times": ["r²SCAN relaxation in VASP, 3 runs (64 atoms): 2,251 to 3,655 s each on 32 vCPUs (AMD EPYC).", "single points of a free atom or molecule in VASP, in several spin states (r²SCAN) (1 atoms): 33 s on 16 vCPUs (AMD EPYC).", "a leg of a r²SCAN trajectory in VASP (65 atoms): 6,407 s on 32 vCPUs (AMD EPYC).", "single points in VASP (r²SCAN, r²SCAN+rVV10, PBEsol, RPBE), 2 runs (64 to 65 atoms): 1,292 to 2,413 s each on 32 vCPUs (AMD EPYC, Intel Xeon).", "single points of a free atom or molecule in VASP, in several spin states (r²SCAN, r²SCAN+rVV10, PBEsol, RPBE) (1 atoms): 79 s on 16 vCPUs (AMD EPYC).", "r²SCAN single point in VASP, with Bader's charges by critic2 (64 atoms): 726 s on 32 vCPUs (Intel Xeon)."]}